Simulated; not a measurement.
{"formula": "MnCO3", "space_group": "R-3c", "property": "electric field gradients and quadrupole couplings", "method": {"name": "r²SCAN+U (U = 1.7 eV on Mn)", "program": "dft", "known_error": "In our tests on 74 crystals, none a known magnet or with a U, 83 quadrupole couplings lay typically 10% from the measured ones, but small ones can be far off, and in four salts with nearly degenerate d orbitals Fe's Mössbauer splittings were mostly 1.6 to 3 times too large."}, "notes": ["The gradients are for atoms at rest. Vzz is the tensor's principal value of largest size. A coupling is the size of eQVzz/h, for the isotope's tabulated quadrupole moment Q (Stone, IAEA, INDC(NDS)-0833, 2021).", "The gradients are those of the magnetic state, whose order, uneven filling of the orbitals or slight distortion can give a site a gradient or an asymmetry that the structure's symmetry forbids. Where it makes a site's atoms differ, the largest is given. An NQR line leaves out the hyperfine field of that order, which would split it.", "The remaining notes are on the crystal's structure and ground state.", "In our tests on oxides of divalent Mn or Ni, the gap in r²SCAN with a U was mostly too narrow, by up to 1.8 eV.", "r²SCAN+U can choose the wrong magnetic order, or give one to a crystal that really has none."], "caution": "Some of these results are doubtful; see the notes after them.", "structure": {"cell": {"a": 4.784, "c": 15.609}, "sites": [["Mn", "6b", 0, 0, 0], ["C", "6a", 0, 0, 0.25], ["O", "18e", 0.2688, 0, 0.25]], "relaxed_in": "r²SCAN+U (U = 1.7 eV on Mn)", "starting_structure": "a calculated one from the Materials Project"}, "values": {"sites": {"Mn": {"Vzz_1e21_V_per_m2": -1.33, "asymmetry": 0.0, "Vzz_axis": "along c", "isotope": "55Mn", "quadrupole_coupling_size_MHz": 10.6, "highest_NQR_line_MHz": 3.18}, "C": {"Vzz_1e21_V_per_m2": 2.9, "asymmetry": 0.0}, "O": {"Vzz_1e21_V_per_m2": 12.2, "asymmetry": 0.95, "isotope": "17O", "quadrupole_coupling_size_MHz": 7.55, "highest_NQR_line_MHz": 2.01}}}, "ground_state": {"method": "r²SCAN+U", "program": "dft", "energy_above_hull_meV_per_atom": 0, "magnetic_order": "antiferromagnetic"}, "notes_on_the_results": {"notes": ["By Löwdin's projections, Mn's d orbitals hold 5.19 electrons, and dxy + dx²−y² − (dxz + dyz)/2 − dz² is −0.01, with z along the axis of Vzz. These counts move charge from anions to cations, so they compare only between sites with like neighbours, and to about 0.03 electron. A positive imbalance makes Vzz more positive, but uneven p orbitals, which aren't counted, often outweigh it.", "Where the asymmetry is near 1, Vzz's sign and axis say little.", "The remaining notes are on the crystal's structure and ground state.", "The crystal's relaxation began in space group Cc with 10 atoms in the primitive cell, and ended within 0.03 Å of the higher symmetry of space group R-3c."]}, "run_times": {"this_property": ["r²SCAN+U single point with electric field gradients (10 atoms, 384 k-points, spin-polarised): 34 s on 16 vCPUs (Intel Xeon).", "r²SCAN+U single point (10 atoms, 384 k-points, spin-polarised): 50 s on 16 vCPUs (Intel Xeon).", "Together these used 22 vCPU-minutes."]}}